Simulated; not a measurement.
{"formula": "NaSi", "space_group": "C2/c", "property": "point defect", "of": {"defect": "P on Si's site", "site": ["Si", "8f", 0.0644, 0.1973, 0.6912]}, "method": {"name": "HSE06 supercell at one k-point, with the atoms held where r²SCAN left them after a search in PBEsol, and corrected for its size", "program": "VASP 6.6.1, with our DFT code for the band gap and the permittivities, and pydefect 0.10.1 for the correction"}, "notes": ["Charges from +1 to −1 were calculated, in a supercell of 48 atoms whose images lie 11.1 Å apart. There, at one mean-value k-point, away from Γ, VASP relaxed twelve defect structures with PBEsol, and then, with r²SCAN, the best at each charge that the defect held. A relaxation stops, often at its first step in the second functional, once it is predicted to gain under 4 meV more in the first or 8 meV in the second, and that gain is counted. One that runs out of steps may have up to 50 meV left. The size correction (after Kumagai and Oba) uses a static permittivity of 12.3 to 16.2 by axis. Of two sites it is on the one that is lowest at a charge of +1, by 0.05 eV in PBEsol. Its other charges were started only there, and on another site its levels may differ.", "Only the nearest neighbours are listed, so longer bonds may be left out.", "The remaining notes are on the crystal's structure and ground state.", "The gap in r²SCAN is typically 20 to 30% too narrow, by our tests."], "caution": "Some of these results are doubtful; see the notes after them.", "structure": {"cell": {"a": 12.096, "b": 6.43, "c": 11.062, "beta": 118.26}, "sites": [["Na", "8f", 0.1348, 0.0907, 0.4563], ["Na", "8f", 0.1455, 0.3358, 0.1439], ["Si", "8f", 0.0644, 0.1973, 0.6912], ["Si", "8f", 0.0951, 0.4557, 0.8583]], "relaxed_in": "r²SCAN", "starting_structure": "a measured one from the Crystallography Open Database"}, "values": {"host_band_gap_eV": 1.68, "stable_charges": null, "transition_levels": [{"charges": "+1/-1", "above_valence_band_eV": null, "below_conduction_band_eV": null}]}, "ground_state": {"method": "r²SCAN", "program": "our DFT code", "energy_above_hull_meV_per_atom": 0, "magnetic_order": "none"}, "notes_on_the_results": {"notes": ["VASP then ran HSE06 on four of the defect's structures and on the perfect cell, with the atoms held. Those are the states that were stable in r²SCAN or might become so, and the hybrid hasn't tested any other charge. The valence-band top is the perfect cell's highest level, moved by r²SCAN's step from its k-point to the true top, and the gap of 1.7 eV is HSE06's by our DFT code.", "As the Fermi level rises through the gap, the defect's charge seems to go from +1 to −1. (+1/−1) isn't settled: at a charge of 0, the study in r²SCAN, with self-interaction taken out, traps its electron, and the hybrid binds it less than that study does, and by under 0.6 eV if at all, on a structure from that study. Whatever that state's energy, the charges +1 and −1 cross 1.29 eV above the valence-band top and 0.39 eV below the conduction-band bottom, so the donor level is at least that deep. The charge of −1 may not be stable at all, since the state at a charge of 0 may lie lower.", "Counting from the valence-band top, the study from r²SCAN's energies, in the same gap, has (+1/0) at 1.07 eV; (0/−1) unsettled at 1.49 eV. That study's energy at a charge of 0 isn't plain r²SCAN's, whose self-interaction tends to spread a carrier. The trapped electron's energy is taken from its orbital, as calculated in the same structure without that carrier.", "At a charge of +1, it has 3 Si at 2.30 to 2.35 Å and 1 Na at 2.84 Å, where Si had 3 Si at 2.38 to 2.46 Å and 1 Na at 2.86 Å. At a charge of −1, it has 2 Si at 2.32 to 2.40 Å and 1 Na at 2.88 Å, where Si had 3 Si at 2.38 to 2.46 Å and 1 Na at 2.86 Å (of which 1 Si is now 3.40 Å away), and lies 0.5 Å off the site.", "With self-interaction taken out, the study in r²SCAN traps an electron 0.60 eV from the conduction-band bottom, at a charge of 0. Methods can differ by half an eV or more on such a carrier, even on one structure.", "These further numbers aren't settled. A state at a charge of 0 isn't counted, since a carrier is bound less than in r²SCAN with its self-interaction taken out. If it is counted, then by HSE06's own states, at +1, 0 and −1, the metastable (+1/0) lies 0.28 eV below the conduction-band bottom."], "on_the_method": {"known_error": "Twenty donors' levels were 0.13 eV from measured ones on average, but the eight deeper than 0.1 eV were 0.3 off and the worst 1.2."}}, "run_times": {"this_property": ["Our DFT code, r²SCAN single point (16 atoms, 24 k-points): 5 s on 4 vCPUs (AMD EPYC).", "Our DFT code, HSE06 single point with band energies (16 atoms, 60 k-points, bands at 4 k-points): 2.6 min on 32 vCPUs (Intel Xeon).", "Our DFT code, r²SCAN single point with band energies (16 atoms, 60 k-points, bands at 4 k-points): 8 s on 4 vCPUs (AMD EPYC 9R45).", "Our DFT code, r²SCAN DFPT Γ-point phonons, permittivity and Born charges with their ground state (16 atoms, 48 k-points, further k-points of its own for the field's response): 78 s on 16 vCPUs (AMD EPYC).", "pydefect, finite-size charge corrections, 20 runs: 2 to 4 s each on 4 vCPUs, summing to 52 s.", "Its runs, timed or not, include those on the perfect crystal, and the semilocal search for the defect's structures."]}}